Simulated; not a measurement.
{"formula": "Cr2O5", "space_group": "Cmcm", "property": "relaxed structure and formation energy", "method": {"name": "r²SCAN+U+rVV10 (U = 1 eV on Cr)", "program": "dft", "known_error": "On oxides and halides with a U in our tests, it missed measured formation enthalpies by 0.03 eV per atom and volumes by 2% on average. Its competing phases and elements may have used any of our builds. Put on one zero, their energies agreed within 0.13 meV per atom in nine of ten, but about one magnetic run in fifty ended in another state."}, "notes": ["The hull is built from a list of measured and predicted phases of these elements, in the same method. Most of those were relaxed by a learned potential and then loosely by DFT, which in a few left the potential's cell as it was.", "The energies of the metals with a U, and of O₂, F₂ and Cl₂, each have a shift that is fitted to measured formation enthalpies.", "A label such as O1 counts that element's sites, in the structure's order.", "The formation energy is relative to Cr's fitted energy and O₂'s fitted energy.", "In our tests on oxides, the gap in r²SCAN with a U missed measured ones by 0.5 eV on average, and was about as often too wide as too narrow.", "r²SCAN+U+rVV10 can choose the wrong magnetic order, or give one to a crystal that really has none."], "caution": "Some of these results are doubtful; see the notes after them.", "values": {"formation_energy_eV_per_atom": -1.648, "energy_above_hull_meV_per_atom": 142, "band_gap_eV": 1.58, "gap_is_direct": false, "least_direct_gap_eV": 1.63, "density_g_per_cm3": 3.16, "volume_Å3_per_atom": 13.81, "magnetic_order": "antiferromagnetic", "kind_of_order_is_decided_in_this_method": true, "net_moment_μB_per_formula_unit": 0.0, "dimensions_of_bonding": 2, "is_polar": false, "nearest_neighbours_Å": {"Cr–O": 1.54}, "neighbours": {"Cr": "5 O (1 at 1.54 and 4 at 1.77 to 1.90 Å) [CrO₅ square pyramid]", "O1": "2 Cr at 1.77 Å (132° apart)", "O2": "1 Cr at 1.54 Å", "O3": "3 Cr (2 at 1.88 and 1 at 1.90 Å)"}, "shortest_distances_of_other_pairs_Å": {"Cr–Cr": 2.98}, "lowest_mixture_of_other_formulas": [{"formula": "CrO2", "space_group": "P4_2/mnm", "share_of_atoms": 0.857, "formation_energy_eV_per_atom": -2.087, "structure_is_from": "the Materials Project"}, {"formula": "O2", "share_of_atoms": 0.143}], "energy_above_that_mixture_meV_per_atom": 142}, "structure": {"cell": {"a": 3.578, "b": 9.992, "c": 10.812}, "sites": [["Cr", "8f", 0, 0.2014, 0.1006], ["O", "4c", 0, 0.2732, 0.25], ["O", "8f", 0, 0.048, 0.1157], ["O", "8f", 0, 0.2506, 0.5692]], "relaxed_in": "r²SCAN+U+rVV10 (U = 1 eV on Cr)", "before_relaxation": {"source": "a calculated one from the Alexandria database", "space_group": "Cmcm", "cell": {"a": 3.713, "b": 12.516, "c": 10.745}, "sites": [["Cr", "8f", 0, 0.2033, 0.0952], ["O", "4c", 0, 0.259, 0.25], ["O", "8f", 0, 0.0771, 0.0962], ["O", "8f", 0, 0.2607, 0.5689]]}}, "notes_on_the_results": {"notes": ["DFT reaches this structure both by itself and after a learned potential has taken the relaxation's first steps. No distortion of lower symmetry was looked for, except any that an order of spins or orbitals brings, so the crystal may be unstable against one.", "The crystal's relaxation moved far from the starting structure.", "Through its 5 O, Cr shares edges with 2 Cr, and corners with 3 Cr (Cr–O–Cr 132 to 144°).", "The strongest bonds, judged by their lengths, form layers, and the shortest contact between those is O–O at 2.68 Å.", "Another structure of this formula, one from the Materials Project in space group Pmmn, lies 30 meV per atom below the crystal. That structure has a formation energy of −1.678 eV per atom and 12.7 Å³ per atom, and is listed with 14 atoms in its primitive cell. On its own mesh of k-points, that structure's gap is 1.6 eV in r²SCAN+U+rVV10 (a full calculation may find another magnetic order, and a gap that differs by about 1 eV).", "Occupations of the d shells' natural orbitals, out of 1 for each spin, with U = 1 eV on Cr: Cr, majority 0.95, 0.46, 0.44, 0.43, 0.36 and minority 0.40, 0.35, 0.34, 0.33, 0.23.", "The electrons with a U may settle in several states, and this is the lowest that a search found in this cell.", "The band gap is indirect, from a point near k = (0.29, 0, 0) to a point near k = (0.41, 0.89, 0.44). The least direct gap lies at a point near k = (0.32, 0, 0). Here k is in the reciprocal axes of the conventional cell."]}, "run_times": {"relaxation_and_ground_state": ["The learned potential PET-OMat, first guess at the structure, which DFT may not use (14 atoms): 13 s on 4 vCPUs (AMD EPYC).", "r²SCAN+U+rVV10 single point, 10 runs (14 atoms): from 8 s (96 k-points, light settings) to 24 s (96 k-points, spin-polarised, light settings) on 4 vCPUs, summing to 2.6 min.", "r²SCAN+U+rVV10 single point, 18 runs (spin-polarised): from 8 s (14 atoms, 108 k-points, light settings) to 18 s (28 atoms, 72 k-points, light settings) on 16 vCPUs (AMD EPYC), summing to 3.5 min.", "r²SCAN+U+rVV10 search for the lowest filling of the orbitals, 3 runs (14 atoms, spin-polarised, light settings): from 17 s (12 k-points) to 46 s (10 k-points) on 4 vCPUs (AMD EPYC), summing to 1.7 min.", "r²SCAN+U+rVV10 relaxation, 11 runs (14 atoms): from 10 s (96 k-points, spin-polarised, 2 steps) to 37 s (80 k-points, spin-polarised, 16 steps) on 16 vCPUs (AMD EPYC), summing to 3.4 min.", "r²SCAN+U+rVV10 single point with band energies, 3 runs (14 atoms, 192 k-points, spin-polarised): from 10 s (bands at 9 k-points) to 18 s (bands at 112 k-points) on 16 vCPUs (AMD EPYC), summing to 40 s.", "Together these used 2.3 vCPU-hours."]}}